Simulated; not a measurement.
{"formula": "GaOF", "space_group": "Pmmn", "property": "orbital make-up of the electronic states", "method": {"name": "r²SCAN+rVV10, with Löwdin's projections of the states", "program": "our DFT code", "known_error": "In our tests on 61 crystals, our DFT code and VASP agreed within 0.05 eV on a centre and 1 point on a share nine times in ten, but another choice of orbitals often changes a share by 10 to 60% of itself, and typically moves a centre by 0.1 eV, or by 0.3 for an early metal's d and 0.7 for a metal's p."}, "notes": ["Our DFT code projects the states on free atoms' orbitals, made orthogonal by Löwdin's method, and our own script averages over energy, so counts and shares are approximate.", "A shell's centre is the mean energy of the middle 80% of its filled states, over all its element's atoms, and its marks are the means around their 10% and 90% points. Its count includes its share of the bonds, so a formally empty shell has one too.", "What a shell has below the lowest energy that is counted, as in the 2s bands of N, O and F, is left out, so its count can be short.", "Energies are from the valence-band top, and states are counted down to −12 eV, or −17 for Ga 4s. A shell may have gaps between its marks, so its centre is a mean and needn't be a level. Weight in a distant band can pull a mark far out, and the centre too.", "The shares of the highest filled and the lowest empty state are means over any states that are degenerate with them. Those within 0.3 eV can differ, since a flatter band nearby can outweigh that state.", "The rest of the states lies in shells that aren't named, such as most elements' outer s, or in no orbital, as between the atoms.", "The remaining notes are on the crystal's structure and ground state.", "The gap in r²SCAN+rVV10 is typically 20 to 30% too narrow, by our tests."], "caution": "The crystal's structure or ground state is in some doubt; see the notes after the results.", "structure": {"origin_choice": 2, "cell": {"a": 2.99, "b": 3.767, "c": 5.652}, "sites": [["Ga", "2a", 0.25, 0.25, 0.1579], ["O", "2b", 0.25, 0.75, 0.0873], ["F", "2b", 0.25, 0.75, 0.6277]], "relaxed_in": "r²SCAN+rVV10", "starting_structure": "a guess, made by putting other elements into a known structure and scaling its cell"}, "values": {"filled_shells": {"Ga 4s": {"electrons_per_atom": 0.5, "centre_eV": -5.92, "lower_mark_eV": -6.9, "upper_mark_eV": -3.1}, "Ga 4p": {"electrons_per_atom": 0.6, "centre_eV": -3.9, "lower_mark_eV": -5.4, "upper_mark_eV": -1.5}, "O 2p": {"electrons_per_atom": 4.9, "centre_eV": -2.22, "lower_mark_eV": -5.6, "upper_mark_eV": -0.5}, "F 2p": {"electrons_per_atom": 5.5, "centre_eV": -3.62, "lower_mark_eV": -5.6, "upper_mark_eV": -1.9}}, "shares_within_0.3_eV_of_the_valence_band_top_percent": {"O 2p": 94, "F 2p": 2, "Ga 4p": 1, "the rest": 3}, "shares_within_0.3_eV_of_the_conduction_band_bottom_percent": {"Ga 4s": 62, "Ga 4p": 7, "F 2p": 5, "O 2p": 2, "the rest": 24}, "shares_of_the_highest_filled_state_percent": {"O 2p": 98, "the rest": 1}, "shares_of_the_lowest_empty_state_percent": {"Ga 4s": 67, "F 2p": 4, "Ga 4p": 4, "the rest": 24}}, "ground_state": {"method": "r²SCAN+rVV10", "program": "our DFT code", "energy_above_hull_meV_per_atom": 64, "magnetic_order": "none"}, "notes_on_the_results": {"notes": ["The remaining notes are on the crystal's structure and ground state.", "The crystal's relaxation moved far from the starting structure.", "Another structure of this formula, one from OQMD in space group P4_12_12, lies 48 meV per atom below the crystal."]}, "run_times": {"this_property": ["Our DFT code, r²SCAN+rVV10 single point with density of states (6 atoms, 315 k-points, 2,850-point k-mesh for the density of states): 8 s on 16 vCPUs (AMD EPYC)."]}}